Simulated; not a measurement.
{"formula": "Cu2V6O15", "space_group": "P-1", "property": "magnetic moments under pressure", "method": {"name": "r²SCAN+U (U = 1 eV on V), from cells of slightly less and more volume with the shape and atoms relaxed, at 0 K", "program": "dft", "known_error": "In our tests of r²SCAN on three strongly magnetic metals, the net moment's fall with pressure was within 12% of the measured one in two of them, but three times too small in YFe₂, and in 29 crystals whose d ln m/d ln V was 1 or more, another meta-GGA found no magnetic order in half, and typically differed by a factor of two in the rest."}, "notes": ["The remaining notes are on the crystal's structure and ground state.", "r²SCAN binds monovalent Cu in oxides too weakly against divalent Cu and the metal, by about 0.1 eV for each Cu atom in our test against measurement. So it makes Cu₂O unstable against CuO and Cu, though the real one is stable.", "r²SCAN+U can choose the wrong magnetic order, or give one to a crystal that really has none.", "A U can give moments to a compound with one d electron that really has none, as it does the metal SrVO₃, and VO₂, whose ions really pair."], "caution": "Some of these results are doubtful; see the notes after them.", "values": {"log_moment_slope_with_log_volume": null, "hydrostatic_bulk_modulus_GPa": 75.5}, "structure": {"cell": {"a": 3.642, "b": 7.798, "c": 10.055, "alpha": 105.78, "beta": 90.5, "gamma": 103.31}, "sites": [["Cu", "2i", 0.4467, 0.0644, 0.352], ["V", "2i", 0.116, 0.2251, 0.1174], ["V", "2i", 0.2843, 0.5745, 0.4064], ["V", "2i", 0.334, 0.6642, 0.0904], ["O", "1a", 0, 0, 0], ["O", "2i", 0.1139, 0.1943, 0.2739], ["O", "2i", 0.1886, 0.3777, 0.9593], ["O", "2i", 0.2433, 0.4837, 0.5722], ["O", "2i", 0.2597, 0.5207, 0.2248], ["O", "2i", 0.3658, 0.7369, 0.9155], ["O", "2i", 0.4009, 0.7991, 0.4659], ["O", "2i", 0.435, 0.8644, 0.2048]], "relaxed_in": "r²SCAN+U (U = 1 eV on V)", "starting_structure": "a calculated one from the Materials Project"}, "ground_state": {"method": "r²SCAN+U", "program": "dft", "energy_above_hull_meV_per_atom": 15, "magnetic_order": "ferromagnetic", "kind_of_order_is_decided_in_this_method": false}, "notes_on_the_results": {"notes": ["With 2% less and more volume (steps of 0.02 in ln V), and the shape and atoms relaxed, in the same magnetic order, the pressure changes by +1.52 and −1.50 GPa, which is a bulk modulus of 75.5 GPa. Each 1% of volume changes a by 0.05%, b by 0.81% and c by 0.28%, and the angles too.", "The integral of the spin density's size, which is 0.18 μB per atom, changes by +2.10% when squeezed and by −1.06% when stretched. Those make no single slope, as where the spin state changes. The squeezed side alone gives a d ln m/d ln V of −1.05 and the stretched side −0.53, and neither counts as a result.", "The remaining notes are on the crystal's structure and ground state.", "The magnetic order is undecided, since the lowest states are too close to rank with confidence.", "The crystal comes out as a metal with its U, which suits insulators: a U favours moments, and an order of charges or orbitals that would open a gap can be missed."]}, "run_times": {"this_property": ["r²SCAN+U relaxation in a fixed cell, 9 runs (23 atoms, 384 k-points, spin-polarised): from 3.8 min (6 steps) to 5.8 min (7 steps) on 16 vCPUs (AMD EPYC), summing to 44 min."]}}